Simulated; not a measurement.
{"series": "On β-PbF₂(111), one Pb atom takes one CH₃ after another", "what_changes": "their number", "about": "These values are gathered from the members' own records, and the series may have further members that aren't given here. A pair of members is compared in the methods that have both. The methods disagree on it if two put it in opposite orders, each by more than any stated margin, and it's otherwise too close to tell if one is within that margin. Signs are counted likewise. A percentage is null where the mean size is within the margin. Agreement between methods doesn't show that they're right.", "quantities": [{"quantity": "the energy to take up the last ligand from its acid, in eV", "methods_and_checks": ["A model of a step in thermal atomic layer etching. Materials and reagents are varied systematically, so this pair needn't be a known or workable etch. Each value is the energy of its equation's right side less the left, so a large positive one is a very unfavourable step. What isn't in square brackets is a gas. Each gas is the one written molecule, though some would condense or form dimers, as those of Al and Ga do strongly. Plane-wave PAW DFT, with no zero-point terms. Learned potentials proposed the structures, r²SCAN+rVV10 converged them, and any other method is a single point on those. RPBE has no dispersion term, so can put a state that dispersion binds, as it does a large adsorbed molecule, far too high. This sort missed our check against the temperatures at which chlorosilanes and TiCl₄ begin to etch fluoride powders, which tests only an order. Over 17 cases, the energy of an atom's whole removal from one flat face in r²SCAN+rVV10 put 28 of 38 like pairs (74%) in the measured order, where the mark was 75% and chance gives 50%. Those cases rest on seven slabs, and no other ligand or sort of surface was tested. With two or more ligands on the atom, one search alone can miss a far lower form. "], "members": [{"member": "1", "note": "[surface] + CH₄ → [Pb with 1 CH₃] + HF. With 1 CH₃, 4 of the surface's own F have gone to new sites, and that state's energy includes this, on which the methods can differ much. With a first anionic ligand this site rebuilds locally, which in three cases gained only 0.1 to 0.2 eV in r²SCAN+rVV10. The other methods probably differ mostly over that, and not over the exchange. The vacancy rebuilds likewise. The whole face can rebuild to a lower form. Its own record lists a doubt.", "r²SCAN+rVV10": 2.3, "HSE06-D3(BJ)": 2.62, "rev-vdW-DF2": 3.08, "RPBE": 4.05, "ωB97M-V": 2.29}, {"member": "2", "note": "[Pb with 1 CH₃] + CH₄ → [Pb with 2 CH₃] + HF. With 1 CH₃, 4 of the surface's own F have gone to new sites, and that state's energy includes this, on which the methods can differ much. With 2 CH₃, 1 of the surface's own F has gone to a new site, and that state's energy includes this, on which the methods can differ much. With a first anionic ligand this site rebuilds locally, which in three cases gained only 0.1 to 0.2 eV in r²SCAN+rVV10. The other methods probably differ mostly over that, and not over the exchange. The vacancy rebuilds likewise. The whole face can rebuild to a lower form. Its own record lists a doubt.", "r²SCAN+rVV10": 2.59, "HSE06-D3(BJ)": 2.06, "ωB97M-V": 2.51}]}, {"quantity": "the energy for the atom to leave with its ligands, in eV", "methods_and_checks": ["A model of a step in thermal atomic layer etching. Materials and reagents are varied systematically, so this pair needn't be a known or workable etch. Each value is the energy of its equation's right side less the left, so a large positive one is a very unfavourable step. What isn't in square brackets is a gas. Each gas is the one written molecule, though some would condense or form dimers, as those of Al and Ga do strongly. Plane-wave PAW DFT, with no zero-point terms. Learned potentials proposed the structures, r²SCAN+rVV10 converged them, and any other method is a single point on those. RPBE has no dispersion term, so can put a state that dispersion binds, as it does a large adsorbed molecule, far too high. This sort missed our check against the temperatures at which chlorosilanes and TiCl₄ begin to etch fluoride powders, which tests only an order. Over 17 cases, the energy of an atom's whole removal from one flat face in r²SCAN+rVV10 put 28 of 38 like pairs (74%) in the measured order, where the mark was 75% and chance gives 50%. Those cases rest on seven slabs, and no other ligand or sort of surface was tested. With two or more ligands on the atom, one search alone can miss a far lower form. "], "members": [{"member": "1", "note": "[Pb with 1 CH₃] → [vacancy] + PbF(CH₃). With 1 CH₃, 4 of the surface's own F have gone to new sites, and that state's energy includes this, on which the methods can differ much. With a first anionic ligand this site rebuilds locally, which in three cases gained only 0.1 to 0.2 eV in r²SCAN+rVV10. The other methods probably differ mostly over that, and not over the exchange. The vacancy rebuilds likewise. The whole face can rebuild to a lower form. Its own record lists a doubt.", "HSE06-D3(BJ)": 2.04, "rev-vdW-DF2": 1.81, "RPBE": 0.47, "ωB97M-V": 2.11}, {"member": "2", "note": "[Pb with 2 CH₃] → [vacancy] + Pb(CH₃)₂. With 2 CH₃, 1 of the surface's own F has gone to a new site, and that state's energy includes this, on which the methods can differ much. With a first anionic ligand this site rebuilds locally, which in three cases gained only 0.1 to 0.2 eV in r²SCAN+rVV10. The other methods probably differ mostly over that, and not over the exchange. The vacancy rebuilds likewise. The whole face can rebuild to a lower form. Its own record lists a doubt.", "r²SCAN+rVV10": 1.07, "ωB97M-V": 1.02}]}, {"quantity": "the energy of the whole removal from this site, in eV", "methods_and_checks": ["A model of a step in thermal atomic layer etching. Materials and reagents are varied systematically, so this pair needn't be a known or workable etch. Each value is the energy of its equation's right side less the left, so a large positive one is a very unfavourable step. What isn't in square brackets is a gas. Each gas is the one written molecule, though some would condense or form dimers, as those of Al and Ga do strongly. Plane-wave PAW DFT, with no zero-point terms. Learned potentials proposed the structures, r²SCAN+rVV10 converged them, and any other method is a single point on those. RPBE has no dispersion term, so can put a state that dispersion binds, as it does a large adsorbed molecule, far too high. This sort missed our check against the temperatures at which chlorosilanes and TiCl₄ begin to etch fluoride powders, which tests only an order. Over 17 cases, the energy of an atom's whole removal from one flat face in r²SCAN+rVV10 put 28 of 38 like pairs (74%) in the measured order, where the mark was 75% and chance gives 50%. Those cases rest on seven slabs, and no other ligand or sort of surface was tested. With two or more ligands on the atom, one search alone can miss a far lower form. "], "members": [{"member": "1", "note": "[surface] + CH₄ → [vacancy] + PbF(CH₃) + HF. With a first anionic ligand this site rebuilds locally, which in three cases gained only 0.1 to 0.2 eV in r²SCAN+rVV10. The other methods probably differ mostly over that, and not over the exchange. The vacancy rebuilds likewise. The whole face can rebuild to a lower form. Its own record lists a doubt.", "r²SCAN+rVV10": 4.45, "HSE06-D3(BJ)": 4.65, "rev-vdW-DF2": 4.89, "RPBE": 4.52, "ωB97M-V": 4.39}, {"member": "2", "note": "[surface] + 2 CH₄ → [vacancy] + Pb(CH₃)₂ + 2 HF. With a first anionic ligand this site rebuilds locally, which in three cases gained only 0.1 to 0.2 eV in r²SCAN+rVV10. The other methods probably differ mostly over that, and not over the exchange. The vacancy rebuilds likewise. The whole face can rebuild to a lower form. Its own record lists a doubt.", "r²SCAN+rVV10": 5.95, "HSE06-D3(BJ)": 6.0, "rev-vdW-DF2": 6.38, "RPBE": 6.02, "ωB97M-V": 5.81}], "agreement": {"margin": 0.03, "all methods but RPBE": {"on_each_member's_sign": {"agree": 2, "disagree": 0}, "on_each_pair's_order": {"agree": 1, "disagree": 0}}, "all methods": {"on_each_member's_sign": {"agree": 2, "disagree": 0}, "on_each_pair's_order": {"agree": 1, "disagree": 0}}, "HSE06-D3(BJ) against r²SCAN+rVV10": {"on_each_member's_sign": {"agree": 2, "disagree": 0}, "on_each_pair's_order": {"agree": 1, "disagree": 0}, "mean_difference": 0.125, "mean_absolute_difference_as_percent_of_the_mean_size": 2.4, "mean_absolute_difference_in_changes_between_members_as_percent_of_their_mean_size": 10.0}, "rev-vdW-DF2 against r²SCAN+rVV10": {"on_each_member's_sign": {"agree": 2, "disagree": 0}, "on_each_pair's_order": {"agree": 1, "disagree": 0}, "mean_difference": 0.435, "mean_absolute_difference_as_percent_of_the_mean_size": 8.4, "mean_absolute_difference_in_changes_between_members_as_percent_of_their_mean_size": 0.7}, "ωB97M-V against r²SCAN+rVV10": {"on_each_member's_sign": {"agree": 2, "disagree": 0}, "on_each_pair's_order": {"agree": 1, "disagree": 0}, "mean_difference": -0.1, "mean_absolute_difference_as_percent_of_the_mean_size": 1.9, "mean_absolute_difference_in_changes_between_members_as_percent_of_their_mean_size": 5.3}, "RPBE against r²SCAN+rVV10": {"on_each_member's_sign": {"agree": 2, "disagree": 0}, "on_each_pair's_order": {"agree": 1, "disagree": 0}, "mean_difference": 0.07, "mean_absolute_difference_as_percent_of_the_mean_size": 1.3, "mean_absolute_difference_in_changes_between_members_as_percent_of_their_mean_size": 0.0}}}, {"quantity": "the energy of the whole removal from the bulk crystal, in eV", "methods_and_checks": ["A model of a step in thermal atomic layer etching. Materials and reagents are varied systematically, so this pair needn't be a known or workable etch. Each value is the energy of its equation's right side less the left, so a large positive one is a very unfavourable step. What isn't in square brackets is a gas. Each gas is the one written molecule, though some would condense or form dimers, as those of Al and Ga do strongly. Plane-wave PAW DFT, with no zero-point terms. Learned potentials proposed the structures, r²SCAN+rVV10 converged them, and any other method is a single point on those. RPBE has no dispersion term, so can put a state that dispersion binds, as it does a large adsorbed molecule, far too high. This sort missed our check against the temperatures at which chlorosilanes and TiCl₄ begin to etch fluoride powders, which tests only an order. Over 17 cases, the energy of an atom's whole removal from one flat face in r²SCAN+rVV10 put 28 of 38 like pairs (74%) in the measured order, where the mark was 75% and chance gives 50%. Those cases rest on seven slabs, and no other ligand or sort of surface was tested. With two or more ligands on the atom, one search alone can miss a far lower form. "], "members": [{"member": "1", "note": "[Pb's share of the crystal] + CH₄ → PbF(CH₃) + HF. Its own record lists a doubt.", "r²SCAN+rVV10": 4.18, "HSE06-D3(BJ)": 3.91, "rev-vdW-DF2": 3.86, "RPBE": 2.99, "ωB97M-V": 4.02}, {"member": "2", "note": "[Pb's share of the crystal] + 2 CH₄ → Pb(CH₃)₂ + 2 HF. Its own record lists a doubt.", "r²SCAN+rVV10": 5.69, "HSE06-D3(BJ)": 5.25, "rev-vdW-DF2": 5.35, "RPBE": 4.49, "ωB97M-V": 5.44}], "agreement": {"margin": 0.03, "all methods but RPBE": {"on_each_member's_sign": {"agree": 2, "disagree": 0}, "on_each_pair's_order": {"agree": 1, "disagree": 0}}, "all methods": {"on_each_member's_sign": {"agree": 2, "disagree": 0}, "on_each_pair's_order": {"agree": 1, "disagree": 0}}, "HSE06-D3(BJ) against r²SCAN+rVV10": {"on_each_member's_sign": {"agree": 2, "disagree": 0}, "on_each_pair's_order": {"agree": 1, "disagree": 0}, "mean_difference": -0.355, "mean_absolute_difference_as_percent_of_the_mean_size": 7.2, "mean_absolute_difference_in_changes_between_members_as_percent_of_their_mean_size": 11.3}, "rev-vdW-DF2 against r²SCAN+rVV10": {"on_each_member's_sign": {"agree": 2, "disagree": 0}, "on_each_pair's_order": {"agree": 1, "disagree": 0}, "mean_absolute_difference_as_percent_of_the_mean_size": 6.7, "mean_absolute_difference_in_changes_between_members_as_percent_of_their_mean_size": 1.3}, "ωB97M-V against r²SCAN+rVV10": {"on_each_member's_sign": {"agree": 2, "disagree": 0}, "on_each_pair's_order": {"agree": 1, "disagree": 0}, "mean_difference": -0.205, "mean_absolute_difference_as_percent_of_the_mean_size": 4.2, "mean_absolute_difference_in_changes_between_members_as_percent_of_their_mean_size": 6.0}, "RPBE against r²SCAN+rVV10": {"on_each_member's_sign": {"agree": 2, "disagree": 0}, "on_each_pair's_order": {"agree": 1, "disagree": 0}, "mean_difference": -1.19, "mean_absolute_difference_as_percent_of_the_mean_size": 24.2, "mean_absolute_difference_in_changes_between_members_as_percent_of_their_mean_size": 0.7}}}, {"quantity": "the energy to take up the last ligand from another reagent, in eV", "methods_and_checks": ["A model of a step in thermal atomic layer etching. Materials and reagents are varied systematically, so this pair needn't be a known or workable etch. Each value is the energy of its equation's right side less the left, so a large positive one is a very unfavourable step. What isn't in square brackets is a gas. Each gas is the one written molecule, though some would condense or form dimers, as those of Al and Ga do strongly. Plane-wave PAW DFT, with no zero-point terms. Learned potentials proposed the structures, r²SCAN+rVV10 converged them, and any other method is a single point on those. RPBE has no dispersion term, so can put a state that dispersion binds, as it does a large adsorbed molecule, far too high. This sort missed our check against the temperatures at which chlorosilanes and TiCl₄ begin to etch fluoride powders, which tests only an order. Over 17 cases, the energy of an atom's whole removal from one flat face in r²SCAN+rVV10 put 28 of 38 like pairs (74%) in the measured order, where the mark was 75% and chance gives 50%. Those cases rest on seven slabs, and no other ligand or sort of surface was tested. With two or more ligands on the atom, one search alone can miss a far lower form. "], "members": [{"member": "1", "note": "[surface] + Al(CH₃)₃ → [Pb with 1 CH₃] + AlF(CH₃)₂. With 1 CH₃, 4 of the surface's own F have gone to new sites, and that state's energy includes this, on which the methods can differ much. With a first anionic ligand this site rebuilds locally, which in three cases gained only 0.1 to 0.2 eV in r²SCAN+rVV10. The other methods probably differ mostly over that, and not over the exchange. The vacancy rebuilds likewise. The whole face can rebuild to a lower form. Its own record lists a doubt.", "r²SCAN+rVV10": 0.13, "HSE06-D3(BJ)": 0.58, "rev-vdW-DF2": 0.97, "RPBE": 1.99, "ωB97M-V": 0.17}, {"member": "2", "note": "[Pb with 1 CH₃] + Al(CH₃)₃ → [Pb with 2 CH₃] + AlF(CH₃)₂. With 1 CH₃, 4 of the surface's own F have gone to new sites, and that state's energy includes this, on which the methods can differ much. With 2 CH₃, 1 of the surface's own F has gone to a new site, and that state's energy includes this, on which the methods can differ much. With a first anionic ligand this site rebuilds locally, which in three cases gained only 0.1 to 0.2 eV in r²SCAN+rVV10. The other methods probably differ mostly over that, and not over the exchange. The vacancy rebuilds likewise. The whole face can rebuild to a lower form. Its own record lists a doubt.", "r²SCAN+rVV10": 0.42, "HSE06-D3(BJ)": 0.02, "rev-vdW-DF2": 0.05, "ωB97M-V": 0.39}]}, {"quantity": "the energy of the whole removal from this site by that reagent, in eV", "methods_and_checks": ["A model of a step in thermal atomic layer etching. Materials and reagents are varied systematically, so this pair needn't be a known or workable etch. Each value is the energy of its equation's right side less the left, so a large positive one is a very unfavourable step. What isn't in square brackets is a gas. Each gas is the one written molecule, though some would condense or form dimers, as those of Al and Ga do strongly. Plane-wave PAW DFT, with no zero-point terms. Learned potentials proposed the structures, r²SCAN+rVV10 converged them, and any other method is a single point on those. RPBE has no dispersion term, so can put a state that dispersion binds, as it does a large adsorbed molecule, far too high. This sort missed our check against the temperatures at which chlorosilanes and TiCl₄ begin to etch fluoride powders, which tests only an order. Over 17 cases, the energy of an atom's whole removal from one flat face in r²SCAN+rVV10 put 28 of 38 like pairs (74%) in the measured order, where the mark was 75% and chance gives 50%. Those cases rest on seven slabs, and no other ligand or sort of surface was tested. With two or more ligands on the atom, one search alone can miss a far lower form. "], "members": [{"member": "1", "note": "[surface] + Al(CH₃)₃ → [vacancy] + PbF(CH₃) + AlF(CH₃)₂. With a first anionic ligand this site rebuilds locally, which in three cases gained only 0.1 to 0.2 eV in r²SCAN+rVV10. The other methods probably differ mostly over that, and not over the exchange. The vacancy rebuilds likewise. The whole face can rebuild to a lower form. Its own record lists a doubt.", "r²SCAN+rVV10": 2.28, "HSE06-D3(BJ)": 2.61, "rev-vdW-DF2": 2.79, "RPBE": 2.46, "ωB97M-V": 2.28}, {"member": "2", "note": "[surface] + 2 Al(CH₃)₃ → [vacancy] + Pb(CH₃)₂ + 2 AlF(CH₃)₂. With a first anionic ligand this site rebuilds locally, which in three cases gained only 0.1 to 0.2 eV in r²SCAN+rVV10. The other methods probably differ mostly over that, and not over the exchange. The vacancy rebuilds likewise. The whole face can rebuild to a lower form. Its own record lists a doubt.", "r²SCAN+rVV10": 1.61, "HSE06-D3(BJ)": 1.92, "rev-vdW-DF2": 2.17, "RPBE": 1.9, "ωB97M-V": 1.58}], "agreement": {"margin": 0.03, "all methods but RPBE": {"on_each_member's_sign": {"agree": 2, "disagree": 0}, "on_each_pair's_order": {"agree": 1, "disagree": 0}}, "all methods": {"on_each_member's_sign": {"agree": 2, "disagree": 0}, "on_each_pair's_order": {"agree": 1, "disagree": 0}}, "HSE06-D3(BJ) against r²SCAN+rVV10": {"on_each_member's_sign": {"agree": 2, "disagree": 0}, "on_each_pair's_order": {"agree": 1, "disagree": 0}, "mean_difference": 0.32, "mean_absolute_difference_as_percent_of_the_mean_size": 16.5, "mean_absolute_difference_in_changes_between_members_as_percent_of_their_mean_size": 3.0}, "rev-vdW-DF2 against r²SCAN+rVV10": {"on_each_member's_sign": {"agree": 2, "disagree": 0}, "on_each_pair's_order": {"agree": 1, "disagree": 0}, "mean_difference": 0.535, "mean_absolute_difference_as_percent_of_the_mean_size": 27.5, "mean_absolute_difference_in_changes_between_members_as_percent_of_their_mean_size": 7.5}, "ωB97M-V against r²SCAN+rVV10": {"on_each_member's_sign": {"agree": 2, "disagree": 0}, "on_each_pair's_order": {"agree": 1, "disagree": 0}, "mean_difference": -0.015, "mean_absolute_difference_as_percent_of_the_mean_size": 0.8, "mean_absolute_difference_in_changes_between_members_as_percent_of_their_mean_size": 4.5}, "RPBE against r²SCAN+rVV10": {"on_each_member's_sign": {"agree": 2, "disagree": 0}, "on_each_pair's_order": {"agree": 1, "disagree": 0}, "mean_difference": 0.235, "mean_absolute_difference_as_percent_of_the_mean_size": 12.1, "mean_absolute_difference_in_changes_between_members_as_percent_of_their_mean_size": 16.4}}}]}